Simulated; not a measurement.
{"conductor": "TiSi2 (C54)", "space_group": "Fddd", "boundary": "(113) twin boundary", "disorientation_deg": 69, "guest": "Ru in place of Si", "series": ["The resistance that guests add to the (113) twin boundary of TiSi2 (C54)", "The resistance that Ru adds to conductors' grain boundaries"], "method": "Landauer transmission at zero bias between two semi-infinite perfect crystals, from plane-wave PAW DFT in our DFT code, in r²SCAN, PBEsol and LAK (the meta-GGA of Lebeda, Aschebrock and Kümmel), all on one structure. The junction's potential comes from a slab of 128 atoms, with about 15 Å or more of each crystal, k-points that span 38 Å or more, a Gaussian smearing of 0.1 eV and no search for lower electronic states. Each crystal's potential comes from a bulk run of its own. The plane waves fade out smoothly around 450 eV in r²SCAN, 360 eV in PBEsol and 570 eV in LAK. The conductance per area, G, is averaged over the electrons' energies at 300 K, with the atoms at rest, and is summed over 872 inequivalent k-points in r²SCAN, which the program refined. With G₁ and G₂ the perfect crystals' ballistic conductances, the specific resistance is 1/G − (1/G₁ + 1/G₂)/2, a formula that takes the arriving electrons' directions to be randomised. 1 fΩ m² is 10⁻¹⁵ Ω m². Those sizes and methods are of the cell with 2.79 guests per nm². The clean boundary has the same cutoffs, in its own repeat.", "structure_found_by": "The clean boundary is flat, ordered and at 0 K. 7,218 trials on interatomic potentials, ranked by the learned potential PET-MAD, proposed its forms, at the crystal's own composition. r²SCAN relaxed the best in a periodic bicrystal, whose boundaries are about 14 Å apart, and this is the lowest that ended soundly, or the simplest that ties with it. It was then set between two perfect crystals at r²SCAN's lattice, which were held at the offset of that bicrystal's grains, and r²SCAN relaxed the 20 Å between them again, in a slab with about 7 Å or more of each. At 1.4 guests per nm², a learned potential proposed the guest's sites, r²SCAN relaxed 7 of them, and the lowest sound one was taken. Each denser cell starts from that site in a smaller repeat, with no new search, so it needn't be the lowest form at its coverage, and whether it would form wasn't calculated. Every cell was relaxed as a bicrystal with guests at one of its two boundaries, whose grains could part and slide, and then between perfect crystals as the clean one was. The guests are an ordered array, and not a random one. The dilute guest had no moment over 0.1 μB, so no cell has spin.", "tests": "On 15 ordered grain boundaries in 11 conductors, 25 Å of each crystal in the slab changed the resistance by at most 0.5%. Relaxing a region about 10 Å thicker around each of those boundaries changed its resistance by at most 2%. As a second code, SIESTA with TBtrans repeated 200 of our smaller ordered boundaries in PBEsol, on the same structures and by the same formula. Of those, 95 had a guest, and 183 were drawn at random. It gave no result on 2 more. Our DFT code's whole resistance differed from SIESTA's by a median 1.3%, and by at most 20%. In seven null tests, in which the guest was the host's own atom in a shaken supercell, the resistance came within 1.5% of the clean boundary's, and our margin for a real change is twice that. Without the refined run, what the guests add in the main method moved by a median 0.2% of the clean boundary's resistance, and by at most 3%, in 51 cells of 19 cases. A null test at copper's coherent twin was then 3.6% off, so without that run the margin is 7% at a boundary that reflects under a tenth.", "lab_check": "We found no usable measurement of what a known amount of an impurity adds to a boundary's resistance. On elemental metals' clean boundaries this method missed its lab check, as in earlier studies, since real polycrystals resisted up to several times as much.", "the_dilute_site": {"about": "In r²SCAN, PBEsol and RPBE, on r²SCAN's structures, scaled to each method's lattice, at a fixed length and at 0 K. A negative energy favours the boundary over the guest's lowest such site in the bulk. In 20 tests, twice the area moved such an energy by about 0.04 eV on average (3 to 6% of the mean size), and by 0.2 eV at most. The lab check above isn't of these energies.", "sort": "in place of Si", "distance_from_the_boundary's_plane_A": 0.89, "segregation_energy_eV": {"r²SCAN": -2.44, "PBEsol": -2.25, "RPBE": -2.25}}, "by_coverage": [{"guests_per_nm2": 1.4, "guests'_spacing_along_their_rows_and_between_those_A": [8.3, 8.6], "doubts": ["Some of these results are doubtful; see the notes after them."], "results": {"r²SCAN": {"specific_resistance_fOhm_m2": 1.92, "conductance_per_fOhm_m2": 0.2793, "perfect_crystal's_ballistic_conductance_per_fOhm_m2": 0.601, "percent_of_channels_reflected": 53.5, "program's_estimate_of_the_k_sum's_error_in_the_conductance_percent": 0.8}, "PBEsol": {"specific_resistance_fOhm_m2": 1.88, "conductance_per_fOhm_m2": 0.282, "perfect_crystal's_ballistic_conductance_per_fOhm_m2": 0.6, "percent_of_channels_reflected": 53.0, "program's_estimate_of_the_k_sum's_error_in_the_conductance_percent": 0.8}, "LAK": {"specific_resistance_fOhm_m2": 1.91, "conductance_per_fOhm_m2": 0.2808, "perfect_crystal's_ballistic_conductance_per_fOhm_m2": 0.604, "percent_of_channels_reflected": 53.5, "program's_estimate_of_the_k_sum's_error_in_the_conductance_percent": 0.8}}, "clean_boundary's_specific_resistance_fOhm_m2": {"r²SCAN": 1.67, "PBEsol": 1.66, "LAK": 1.66}, "added_resistance_fOhm_m2": {"r²SCAN": 0.24, "PBEsol": 0.22, "LAK": 0.25}, "added_as_percent_of_the_clean": {"r²SCAN": 15, "PBEsol": 14, "LAK": 15}, "agreement": "All 3 methods with a value have it raise the resistance, by 14% to 15%.", "in_r²SCAN": {"guest's_neighbours_within_1.25_times_its_shortest_bonds_A": {"Si": [2.35, 2.35, 2.35, 2.39, 2.44, 2.63], "Ti": [2.58, 2.76, 2.88]}, "widening_over_the_clean_boundary_A": -0.02, "grains'_slide_from_the_start_A": 0.4, "largest_change_in_a_distance_under_3.5_A_from_the_start_A": 0.22, "guest's_Bader_charge_e": -1.53}, "notes_on_the_results": {"doubts": ["From its start at the searched site the grains slid by 0.4 Å, and neighbours' distances changed by up to 0.2 Å. So the boundary has changed its form, and the added resistance includes that.", "In r²SCAN and PBEsol and LAK this cell or the clean one lacks the second, refined self-consistent run, so their difference is less sure."]}}, {"guests_per_nm2": 2.79, "guests'_spacing_along_their_rows_and_between_those_A": [4.8, 7.5], "doubts": ["Some of these results are doubtful; see the notes after them."], "results": {"r²SCAN": {"specific_resistance_fOhm_m2": 1.7, "conductance_per_fOhm_m2": 0.2969, "perfect_crystal's_ballistic_conductance_per_fOhm_m2": 0.601, "percent_of_channels_reflected": 50.6, "program's_estimate_of_the_k_sum's_error_in_the_conductance_percent": 0.6}, "PBEsol": {"specific_resistance_fOhm_m2": 1.69, "conductance_per_fOhm_m2": 0.298, "perfect_crystal's_ballistic_conductance_per_fOhm_m2": 0.6, "percent_of_channels_reflected": 50.3, "program's_estimate_of_the_k_sum's_error_in_the_conductance_percent": 0.7}, "LAK": {"specific_resistance_fOhm_m2": 1.71, "conductance_per_fOhm_m2": 0.2975, "perfect_crystal's_ballistic_conductance_per_fOhm_m2": 0.604, "percent_of_channels_reflected": 50.8, "program's_estimate_of_the_k_sum's_error_in_the_conductance_percent": 0.6}}, "clean_boundary's_specific_resistance_fOhm_m2": {"r²SCAN": 1.67, "PBEsol": 1.66, "LAK": 1.66}, "added_resistance_fOhm_m2": {"r²SCAN": 0.03, "PBEsol": 0.03, "LAK": 0.05}, "added_as_percent_of_the_clean": {"r²SCAN": 2, "PBEsol": 2, "LAK": 3}, "agreement": "The change is within our margin of 3% in every method.", "in_r²SCAN": {"guest's_neighbours_within_1.25_times_its_shortest_bonds_A": {"Si": [2.35, 2.36, 2.37, 2.41, 2.45, 2.74], "Ti": [2.61, 2.75]}, "widening_over_the_clean_boundary_A": -0.03, "grains'_slide_from_the_start_A": 0.87, "largest_change_in_a_distance_under_3.5_A_from_the_start_A": 0.76, "guest's_Bader_charge_e": -1.42}, "notes_on_the_results": {"doubts": ["From its start at the searched site the grains slid by 0.9 Å, and neighbours' distances changed by up to 0.8 Å. So the boundary has changed its form, and the added resistance includes that.", "In r²SCAN and PBEsol and LAK this cell or the clean one lacks the second, refined self-consistent run, so their difference is less sure."]}}], "the_boundary": {"about": "In r²SCAN, for the clean boundary in the periodic bicrystal. A bond joins unlike atoms within 3.47 Å. An atom is disturbed if its neighbours lie, as a root mean square, over a tenth of the shortest bond from their places in either grain.", "lattice_constants_A": [4.779, 8.228, 8.521], "energy_J_m2": 1.369, "excess_volume_A3_per_A2": 0.21, "repeat's_area_A2": 35.8, "the_boundary's_plane_is": "no mirror or glide plane", "disturbed_atoms_per_nm2": 33.5, "net_bonds_missing_per_nm2": 5.6, "shortest_distances_A": {"bicrystal": {"Si–Si": 2.27, "Si–Ti": 2.44, "Ti–Ti": 3.12}, "bulk": {"Si–Si": 2.52, "Si–Ti": 2.55, "Ti–Ti": 3.19}}}, "structure_at_2.79_guests_per_nm2": {"guest's_place_among_the_atoms_between_counted_from_0": 28, "repeat_in_the_plane_A": [[4.7576, 0.0, 0.0], [-1.1574, 7.5218, 0.0]], "lower_crystal": {"fills_the_heights_below_A": 4.015, "vectors_A": [[-4.7576, 0.0, 0.0], [1.1574, -7.5218, 0.0], [-2.3574, 3.4055, 2.3408]], "atoms_A": [["Ti", 4.776, 3.454, 8.989], ["Ti", 5.955, 2.958, 6.063], ["Si", 8.29, 1.908, 2.757], ["Si", 5.977, 3.015, 3.517], ["Si", 8.356, 1.808, 5.273], ["Si", 3.554, 4.107, 6.853]]}, "atoms_between_A": [["Ti", 3.575, 4.165, 4.305], ["Si", 1.156, 0.697, 4.509], ["Si", 1.172, 5.311, 5.091], ["Si", 3.598, 1.809, 5.268], ["Si", 3.62, 6.42, 5.858], ["Ti", 1.201, 2.957, 6.061], ["Ti", 2.379, 0.045, 6.642], ["Si", 3.555, 4.104, 6.852], ["Si", -0.021, 1.195, 7.433], ["Si", 1.236, 5.21, 7.604], ["Si", 2.423, 2.304, 8.193], ["Ti", 3.595, 6.364, 8.404], ["Ti", 0.019, 3.456, 9.001], ["Si", 2.358, -0.008, 9.182], ["Si", 2.367, 4.595, 9.757], ["Si", 0.063, 1.095, 9.945], ["Si", 0.082, 5.716, 10.557], ["Ti", 2.407, 2.237, 10.735], ["Ti", 2.448, 6.85, 11.283], ["Si", 0.008, 3.428, 11.562], ["Si", 1.187, 0.432, 12.144], ["Si", 2.455, 4.49, 12.247], ["Si", 3.718, 1.617, 12.796], ["Ti", 0.004, 5.577, 13.181], ["Ti", 1.333, 2.661, 13.645], ["Si", 2.31, 6.82, 13.759], ["Si", 1.273, 0.32, 14.774], ["Si", 1.98, 4.772, 14.86], ["Ru", 3.492, 1.293, 15.12], ["Ti", -0.36, 3.682, 15.632], ["Ti", 3.329, 6.483, 16.182], ["Si", 1.999, 2.654, 16.328], ["Si", 0.917, 5.455, 16.982], ["Si", 4.538, 1.37, 17.244], ["Si", 3.266, 4.297, 17.786], ["Ti", 2.126, 0.295, 17.843], ["Ti", 0.93, 3.203, 18.541], ["Si", 3.34, 6.658, 18.727], ["Si", 3.316, 2.037, 19.3], ["Si", 0.907, 5.556, 19.501], ["Si", 0.912, 0.912, 20.061], ["Ti", 3.309, 4.4, 20.304], ["Ti", 2.147, 7.302, 20.875], ["Si", 0.965, 3.236, 21.08], ["Si", -0.22, 6.154, 21.667], ["Si", 3.262, 2.133, 21.836], ["Si", 2.087, 5.045, 22.428], ["Ti", 0.907, 0.987, 22.615], ["Ti", -0.267, 3.893, 23.211], ["Si", 2.151, 7.361, 23.42], ["Si", 2.134, 2.741, 24.004], ["Si", -0.289, 6.252, 24.177]], "upper_crystal": {"fills_the_heights_above_A": 24.471, "vectors_A": [[4.7576, 0.0, 0.0], [-1.1574, 7.5218, 0.0], [2.3574, -3.4055, 2.3408]], "atoms_A": [["Ti", -0.269, 3.894, 23.212], ["Ti", -1.447, 4.39, 20.286], ["Si", -3.782, 5.439, 16.98], ["Si", -1.47, 4.332, 17.741], ["Si", -3.849, 5.539, 19.496], ["Si", 0.954, 3.24, 21.076]]}}, "run_times": ["r²SCAN relaxation between two leads, in our DFT code (88 atoms): 13 s on one H200.", "r²SCAN relaxation of a bicrystal and its third vector, in our DFT code, 2 runs (144 atoms): 223 to 317 s each on 32 vCPUs (AMD EPYC 9755, Intel Xeon).", "r²SCAN relaxation between two leads, in our DFT code, 2 runs (88 to 176 atoms): 85 to 296 s each on 32 vCPUs (AMD EPYC, Intel Xeon).", "r²SCAN transmission in our DFT code, 3 runs (128 to 256 atoms): 994 to 4,779 s each on 32 vCPUs (AMD EPYC, Intel Xeon).", "PBEsol transmission in our DFT code, 2 runs (128 to 256 atoms): 1,010 to 2,368 s each on 32 vCPUs (AMD EPYC).", "LAK transmission in our DFT code, 3 runs (128 to 256 atoms): 1,523 to 4,741 s each on 32 vCPUs (Intel Xeon).", "PBEsol transmission in our DFT code (128 atoms): 96 s on one H100.", "r²SCAN relaxation of a bicrystal and its third vector, in our DFT code, 2 runs (72 atoms): 75 to 98 s each on 16 vCPUs (AMD EPYC, Intel Xeon 6975P-C)."]}